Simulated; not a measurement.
{"material": "amorphous C₅₃B₄₇ at 2.710 g/cm³", "nominal_atomic_percent": {"B": 47.0, "C": 53.0}, "how_its_cells_were_made": "Learned potentials (NEPs) cooled 6 melts of about 100 atoms (starting temperature 3700 to 3900 K) at 8.1 to 34 K/ps, at the stated density. Of several coolings of each, the amorphous one of lowest energy was annealed by the learned potential PET-MAD. The amorphous ones were 6 from NEP89. VASP, in r²SCAN+rVV10 without spin, then relaxed each glass's atoms at 0 K. Springs hindered gas molecules from forming while it was hot. The density is an input. So fast a quench leaves far more dangling bonds than a real film has, and the composition may really crystallise or unmix.", "cell": "Number 2 of 6. One cell's values scatter about the glass's.", "atoms_in_the_cell": {"B": 48, "C": 54}, "structure": {"method": "A learned potential's quench, last relaxed in r²SCAN+rVV10 by our DFT code.", "cubic_cell_side_angstrom": 8.944, "positions_angstrom": {"B": [[4.11, 6.05, 0.56], [5.09, 5.4, 8.11], [6.97, 4.34, 1.08], [7.1, 4.11, 7.29], [2.25, 1.46, 8.68], [3.07, 7.1, 7.4], [8.35, 7.47, 7.03], [8.44, 6.72, 4.26], [2.19, 1.52, 1.47], [0.17, 1.47, 3.06], [7.82, 2.22, 1.14], [8.94, 8.88, 0.39], [2.15, 3.01, 3.74], [0.79, 7.03, 5.98], [4.18, 3.67, 5.49], [5.98, 3.33, 5.79], [3.09, 2.41, 6.04], [0.45, 3.77, 4.87], [3.81, 1.14, 3.85], [2.46, 7.83, 0.98], [2.61, 5.02, 5.71], [1.26, 8.43, 8.18], [4.76, 1.77, 1.52], [7.26, 8.6, 6.38], [6.52, 6.49, 8.27], [5.23, 3.9, 7.14], [1.41, 5.56, 3.34], [6.45, 1.0, 8.28], [6.9, 6.98, 6.32], [6.21, 0.58, 2.77], [2.36, 0.77, 6.0], [0.12, 8.7, 6.09], [8.32, 4.93, 0.12], [1.86, 8.54, 3.44], [8.06, 4.51, 2.71], [8.94, 6.69, 1.72], [7.26, 7.92, 1.64], [1.59, 3.05, 6.74], [3.11, 7.13, 4.74], [5.9, 2.95, 2.12], [4.3, 8.63, 5.11], [4.24, 8.15, 2.21], [5.1, 8.39, 8.88], [3.4, 4.23, 4.09], [3.78, 3.7, 0.6], [1.02, 3.65, 1.67], [5.43, 5.49, 3.19], [3.1, 3.9, 6.86]], "C": [[1.22, 0.43, 6.94], [8.04, 3.63, 4.02], [7.08, 4.33, 5.01], [4.65, 0.66, 2.69], [4.15, 4.05, 8.1], [6.26, 4.4, 2.39], [1.66, 5.78, 0.39], [1.74, 4.43, 4.4], [4.98, 7.22, 1.17], [6.31, 7.47, 0.53], [5.09, 1.02, 0.14], [6.71, 8.1, 3.06], [5.38, 6.61, 7.04], [7.37, 1.43, 4.85], [2.72, 6.68, 8.86], [7.07, 1.83, 2.42], [2.38, 6.59, 6.04], [8.48, 3.72, 1.15], [4.83, 7.34, 4.59], [0.28, 6.15, 0.19], [6.46, 1.85, 5.75], [7.91, 0.12, 5.07], [7.97, 1.19, 8.88], [2.78, 0.11, 4.65], [3.49, 2.56, 4.44], [0.24, 8.81, 3.06], [3.93, 1.47, 8.33], [1.18, 1.87, 7.65], [8.02, 4.82, 6.13], [5.52, 7.13, 3.24], [8.04, 8.18, 3.93], [8.79, 8.18, 1.72], [3.81, 5.23, 2.98], [6.18, 0.78, 6.76], [0.14, 7.39, 8.34], [4.74, 0.2, 6.53], [1.4, 2.34, 2.53], [6.04, 5.28, 4.68], [8.72, 1.98, 7.95], [4.53, 7.87, 7.43], [3.54, 4.88, 1.54], [2.72, 7.67, 2.45], [8.85, 5.87, 2.99], [2.77, 6.41, 3.29], [5.63, 6.45, 5.5], [8.19, 3.01, 7.24], [1.75, 0.26, 0.56], [8.37, 6.21, 5.85], [0.17, 3.68, 6.41], [3.28, 2.26, 0.63], [6.81, 5.01, 8.59], [3.75, 1.23, 6.96], [7.9, 2.18, 3.73], [2.02, 4.77, 1.27]]}}, "density": {"method": "It's an input.", "g_per_cm3": 2.71}, "pressure": {"method": "The static pressure at that density, in r²SCAN+rVV10 by our DFT code.", "known_error": "It was within 1.5 GPa of VASP's in 19 films. It depends on the quench, and isn't a prediction of a deposited film's stress.", "caution": "Some of these results are doubtful; see the notes after them.", "gpa": 10.5, "notes_on_the_results": {"caution": ["At this density the quenched network is strongly compressed, so the values below aren't those of a film that is free of stress."]}}, "thermal_conductivity": {"method": "Calculated by the harmonic theory of Allen and Feldman, in r²SCAN+rVV10 without spin, by our plane-wave PAW DFT code. That relaxed the cell's atoms again at its volume, to 0.003 eV/Å, and found its force constants by perturbation theory, at 500 eV and the k-point (¼, ¼, ¼). They were interpolated to 4×4×4 wavevectors, with the long-ranged forces of the Born charges. A mode's diffusivity sums its couplings to the others by the heat flux, and we gave that sum's delta function a Gaussian's standard deviation of 2.4 meV, which is four spacings of the lower half of the modes. The modes have Bose–Einstein statistics, and the structure is frozen at every temperature. Anharmonicity, the long free paths of sound waves, any electrons' heat and a film's interfaces are left out.", "known_error": "It failed its check, and can read far too low. For 17 films of silicon nitride, silicon and carbon at room temperature, it gave a median 0.7 of the measured value, and 0.4 to 1.0 for eight in ten. It told them apart no better than one constant does. Hydrogenated silicon came out at a third of the measured value, and a bulk diamond-like carbon at under a tenth. Three carbon films read 0.8 to 1.5 at room temperature, and 0.4 to 0.9 at 100 K.", "cautions": ["Some of these results are doubtful; see the notes after them."], "at_300_k_w_per_m_k": 1.89, "along_x_y_and_z_at_300_k_w_per_m_k": [1.71, 2.06, 1.89], "by_temperature_w_per_m_k": {"100 K": 0.46, "150 K": 0.867, "200 K": 1.26, "250 K": 1.61, "300 K": 1.89, "400 K": 2.29, "500 K": 2.54, "600 K": 2.7}, "notes_on_the_results": {"cautions": ["In this cell, halving or doubling the Gaussian changes the value at 100 K by 32%."]}}, "dielectric_response": {"method": "Perturbation theory in r²SCAN+rVV10 by our DFT code, on a shifted 2×2×2 mesh, with the ions' part from the harmonic modes at Γ. One soft mode can dominate that part in a cell.", "known_error": "These weren't checked against measurements, and defect levels in a quenched cell's gap can inflate them. In 16 cells the electronic constant was a median 7% above that of a method in VASP, and the static one 11%.", "electronic_dielectric_constant": 13.7, "static_dielectric_constant": 18.3, "mean_born_charges_e": {"B": 1.2, "C": -1.06}}, "run_times": ["r²SCAN+rVV10 relaxation, perturbation theory with a field and Allen–Feldman sums in our DFT code (102 atoms): 311 s on 16 vCPUs (AMD EPYC)."]}